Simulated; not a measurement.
{"material": "amorphous B₅₈Si₂₃N₁₉ at 2.611 g/cm³", "family": "covalent amorphous films", "design": {"base": "B", "second": "N", "second_percent": 19, "third": "Si", "third_percent": 23, "fourth": null, "fourth_percent": 0, "packing": 98}, "nominal_atomic_percent": {"B": 58.0, "N": 19.0, "Si": 23.0}, "method": "One cell of this glass, which learned potentials quenched from the melt and DFT then relaxed. One cell's values scatter about the glass's. Springs hindered gas molecules from forming while it was hot, and where there is Si they also hinder any O from bonding to C or H. The density is an input. So fast a quench leaves far more dangling bonds than a real film has, and the composition may really crystallise or unmix. VASP then calculated the cells in r²SCAN+rVV10 at one k-point, without spin. A cell counts as relaxed if no force is over 0.15 eV/Å. A learned potential proposes how the ions follow a strain or a field, and directions in which it slides are pinned. That can leave one cell's modulus a fifth too high. The moduli are Voigt's averages, an upper bound. Neighbours are counted within 0.4 Å of the sum of their covalent radii but not across four-membered rings, and their means are over the atoms other than hydrogen. The mean bond length averages each kind of bond's median, and leaves out bonds to hydrogen. The formation energy is from the elements' crystals and molecules, whose runs had their own cutoff and k-meshes, with no correction. The electrons' responses are plain r²SCAN's. The spectrum is of independent electrons on a finer mesh, with the empty bands raised by HSE06's shift. The index is at 633 nm, from ε∞ in a finite field, with that spectrum's dispersion. A defect's absorption can pull a cell's index below √ε∞.", "check_against_measurements": {"summary": "Against measurements on deposited films, at their measured densities, this method's mean error, and its root-mean-square error in a change, were: Young's modulus 15% high and 31% (9 cases, and 4 with no value); index 31% high and 76% (10 cases, and 7 with no value); dielectric constant κ 4% low and 23% (13 cases, and 1 with no value). Over amorphous materials of all sorts, they were 1% high and 2% for 50 bond lengths, and 1% high and 13% for 53 coordination numbers. The index did no better than predicting no change. No formation energy or thermal conductivity was compared.", "properties": {"Young's modulus": {"bar": "missed, with an error in a change of 31%, against a bar of 22% and 143% for predicting no change", "least_change_taken_as_resolved": "37%"}, "dielectric constant κ": {"bar": "missed, with an error in a change of 23%, against a bar of 15% and 40% for predicting no change", "least_change_taken_as_resolved": "27%"}, "mean bond length": {"bar": "missed, with an error in a change of 2.7% among films, against a bar of 2% and 22% for predicting no change", "least_change_taken_as_resolved": "4%"}, "mean coordination number": {"bar": "missed, with an error in a change of 13% (15% among films), against a bar of 10% and 69% for predicting no change", "least_change_taken_as_resolved": "17%"}}, "failed": {"refractive index": "an error in a change of 76%, against a bar of 3.5% and 18% for predicting no change"}}, "atoms_in_the_cell": {"B": 59, "N": 19, "Si": 23}, "density_g_per_cm3": 2.611, "youngs_modulus_gpa": 246.933, "mean_coordination": 4.436, "mean_bond_length_angstrom": 1.826, "formation_energy_ev_per_atom": -0.082, "pressure_gpa": 0.019, "bulk_modulus_gpa": 144.608, "shear_modulus_gpa": 101.585, "failures": [], "structure_from_the_learned_potential": {"cubic_cell_side_angstrom": 9.952, "positions_angstrom": {"B": [[9.679, 8.756, 5.6], [7.249, 2.056, 0.449], [5.651, 1.973, 9.611], [3.523, 1.488, 5.368], [2.769, 0.615, 0.876], [7.321, 9.146, 9.527], [9.736, 3.888, 1.768], [5.712, 4.503, 0.85], [4.778, 2.928, 8.423], [9.86, 0.334, 6.141], [2.43, 7.791, 6.725], [8.969, 9.235, 8.887], [1.549, 1.334, 8.272], [5.427, 5.49, 6.517], [5.711, 4.299, 7.693], [8.478, 7.068, 2.225], [6.179, 9.019, 4.419], [8.947, 1.794, 6.297], [4.292, 5.503, 7.852], [9.65, 0.195, 4.485], [9.749, 3.648, 9.868], [2.929, 8.497, 8.441], [9.713, 2.988, 5.45], [4.955, 6.764, 5.089], [4.556, 3.311, 0.204], [0.975, 8.361, 6.599], [0.464, 2.327, 0.851], [7.45, 6.587, 4.55], [7.218, 1.605, 6.103], [2.319, 6.395, 8.843], [2.144, 2.134, 1.222], [3.804, 7.752, 5.719], [8.072, 3.291, 9.417], [0.995, 7.016, 2.242], [2.835, 9.167, 1.955], [6.601, 9.893, 5.944], [4.789, 6.786, 9.089], [4.065, 9.764, 8.141], [7.347, 3.728, 1.041], [9.085, 5.353, 5.944], [2.481, 0.134, 9.094], [2.81, 7.721, 0.958], [7.849, 5.993, 8.922], [1.677, 9.266, 0.669], [4.05, 8.367, 7.193], [1.672, 9.055, 3.191], [9.562, 9.069, 7.288], [2.168, 3.414, 2.439], [5.886, 2.796, 1.222], [0.814, 4.25, 4.213], [9.681, 7.819, 4.215], [2.981, 3.54, 0.763], [6.162, 9.864, 2.901], [5.044, 6.979, 7.251], [6.913, 4.689, 9.29], [5.131, 4.687, 9.191], [5.345, 5.059, 4.834], [6.859, 2.479, 4.557], [0.025, 0.937, 7.643]], "N": [[6.1, 7.466, 4.346], [0.961, 6.61, 9.141], [0.888, 4.182, 2.683], [0.966, 7.836, 3.456], [6.657, 5.268, 3.95], [1.963, 5.118, 4.917], [7.142, 7.0, 1.691], [2.794, 5.38, 7.888], [8.577, 7.063, 3.676], [0.876, 0.388, 3.497], [9.699, 7.105, 1.464], [9.266, 4.388, 4.828], [0.937, 2.839, 4.749], [3.348, 7.336, 9.485], [4.965, 5.49, 1.752], [7.982, 6.243, 5.881], [2.283, 6.593, 1.714], [8.338, 4.039, 2.129], [0.156, 5.301, 6.98]], "Si": [[1.769, 5.797, 6.495], [6.736, 7.251, 9.933], [1.661, 3.132, 9.27], [5.623, 1.854, 2.918], [6.789, 2.628, 7.86], [3.256, 5.202, 1.776], [9.221, 1.591, 9.351], [3.395, 4.75, 4.046], [4.843, 2.896, 4.799], [5.448, 0.035, 9.479], [7.416, 8.939, 7.479], [7.691, 0.231, 1.346], [4.704, 9.482, 1.63], [3.375, 1.695, 7.422], [2.048, 1.79, 4.017], [6.006, 6.39, 2.763], [4.563, 9.802, 5.81], [7.662, 0.64, 4.29], [9.7, 5.47, 8.687], [7.83, 3.981, 3.785], [0.155, 0.531, 1.673], [7.145, 6.678, 7.298], [0.24, 7.97, 9.949]]}}, "structure_relaxed_by_dft": {"cubic_cell_side_angstrom": 9.952, "positions_angstrom": {"B": [[0.127, 8.709, 5.795], [7.194, 2.025, 0.548], [5.592, 1.959, 9.64], [3.714, 1.506, 5.162], [2.73, 0.64, 0.792], [7.203, 9.134, 9.548], [9.745, 3.908, 1.778], [5.692, 4.524, 0.865], [4.765, 2.916, 8.446], [9.62, 0.337, 6.141], [2.345, 7.741, 6.423], [8.891, 9.313, 9.012], [1.577, 1.534, 8.161], [5.417, 5.504, 6.527], [5.741, 4.379, 7.718], [8.499, 7.126, 2.276], [6.142, 8.917, 4.403], [8.871, 1.896, 6.376], [4.27, 5.523, 7.869], [9.767, 0.027, 4.511], [9.716, 3.656, 9.858], [2.731, 8.584, 8.241], [9.696, 2.989, 5.442], [4.977, 6.659, 5.133], [4.529, 3.33, 0.211], [1.166, 8.453, 7.185], [0.444, 2.342, 0.887], [7.477, 6.579, 4.579], [7.12, 1.593, 6.051], [2.255, 6.365, 8.859], [2.132, 2.151, 1.25], [3.839, 7.729, 5.674], [8.015, 3.202, 9.475], [1.008, 7.044, 2.262], [2.801, 9.19, 1.883], [6.613, 9.858, 5.97], [4.719, 6.857, 9.023], [3.926, 9.83, 8.107], [7.316, 3.752, 1.058], [9.085, 5.34, 5.952], [2.4, 0.232, 9.02], [2.747, 7.788, 0.819], [7.823, 5.971, 8.967], [1.614, 9.311, 0.631], [4.112, 8.491, 7.131], [1.713, 9.039, 3.169], [9.581, 9.134, 7.381], [2.23, 3.435, 2.469], [5.809, 2.785, 1.271], [0.812, 4.226, 4.206], [9.754, 7.844, 4.29], [2.978, 3.604, 0.789], [6.126, 9.77, 2.857], [4.992, 7.006, 7.189], [6.919, 4.68, 9.396], [5.112, 4.706, 9.205], [5.356, 4.872, 4.84], [7.125, 2.279, 4.369], [0.083, 1.285, 7.453]], "N": [[6.109, 7.359, 4.36], [0.895, 6.612, 9.125], [0.907, 4.226, 2.678], [1.032, 7.811, 3.503], [6.659, 5.163, 3.955], [1.952, 5.052, 4.939], [7.156, 7.011, 1.725], [2.768, 5.409, 7.877], [8.603, 7.124, 3.739], [0.937, 0.366, 3.521], [9.708, 7.183, 1.512], [9.275, 4.399, 4.817], [0.907, 2.788, 4.734], [3.248, 7.406, 9.348], [4.952, 5.547, 1.748], [7.98, 6.224, 5.911], [2.254, 6.677, 1.601], [8.348, 4.081, 2.106], [0.128, 5.243, 7.0]], "Si": [[1.728, 5.733, 6.491], [6.734, 7.232, 0.004], [1.646, 3.138, 9.338], [5.649, 1.762, 2.986], [6.734, 2.652, 7.865], [3.222, 5.291, 1.799], [9.278, 1.562, 9.308], [3.373, 4.79, 4.008], [5.279, 2.781, 5.145], [5.368, 0.036, 9.423], [7.381, 8.955, 7.554], [7.669, 0.208, 1.339], [4.668, 9.358, 1.559], [3.422, 1.709, 7.325], [2.1, 1.849, 3.97], [6.05, 6.327, 2.779], [4.613, 9.727, 5.537], [7.731, 0.353, 4.236], [9.657, 5.423, 8.712], [7.898, 3.958, 3.75], [0.166, 0.536, 1.69], [7.143, 6.665, 7.325], [0.187, 7.995, 0.015]]}}, "run_times": ["melt and quenches on learned NEPs in LAMMPS, and an anneal on PET-MAD-S 1.6, 6 runs (99 to 101 atoms): 6,782 to 7,011 s each on 4 vCPUs (AMD EPYC).", "r²SCAN+rVV10 relaxation in VASP, 6 runs (99 to 101 atoms): 375 to 778 s each on 16 vCPUs (AMD EPYC, Intel Xeon).", "r²SCAN response to a field in VASP, 3 runs (99 to 101 atoms): 502 to 1,038 s each on 16 vCPUs (Intel Xeon).", "r²SCAN+rVV10 force constants in VASP, 3 runs (99 to 101 atoms): 536 to 724 s each on 16 vCPUs (AMD EPYC).", "r²SCAN+rVV10 elastic constants in VASP, 6 runs (99 to 101 atoms): 494 to 1,042 s each on 16 vCPUs (AMD EPYC, Intel Xeon).", "HSE06 levels in VASP, 4 runs (99 to 101 atoms): 43 to 91 s each on 16 vCPUs (AMD EPYC, Intel Xeon).", "r²SCAN optical spectrum in VASP, 4 runs (99 to 101 atoms): 199 to 335 s each on 16 vCPUs (AMD EPYC).", "r²SCAN response to a field in VASP, with no result: 61 s on 16 vCPUs (AMD EPYC)."]}